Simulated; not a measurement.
{"title": "The residual resistivity of NiSi (MnP type) with Ge on sites of Si, 12.0 for each 100 of all its sites, which is 24% of its Si sites", "composition, at.%": {"Ni": 50.0, "Si": 38.0, "Ge": 12.0}, "the perfect crystal": "NiSi (MnP type), Pnma (62)", "series": ["The residual resistivity of NiSi (MnP type) with Ge on sites of Si", "The residual resistivity of NiSi (MnP type) with defects, about 12 for each 100 of all the crystal's sites", "The residual resistivity of silicides with Ge on sites of Si, about 12 for each 100 of all the crystal's sites"], "method": "The Kubo–Greenwood formula, summed by our own script on the levels and velocities of plane-wave PAW DFT in VASP 6.6.1, in r²SCAN, PBEsol and LDA, all on structures that PBEsol relaxed at 400 eV on 2×2×2 k-points. Each method has one self-consistent run on each cell, on 8 other inequivalent k-points, at 400 eV, with a Gaussian smearing of 0.1 eV and the PBE PAW datasets Si, Ni and Ge. These cells have no spin, since PBEsol, begun with parallel moments, had kept none over 0.15 μB by the end of its relaxation, though its iterations can lose weak ones. A periodic cell conducts perfectly by itself, so each one's conductivity, as a mean over directions, was summed with an added scattering rate η of 0.1 to 0.5 eV (a Lorentzian's half width), and fitted to 1/(ρ + aη) + cη. The result is the cells' mean ρ, and the extrapolation is our own. The atoms are at rest, so it leaves out phonons, as well as grain boundaries, surfaces, spin–orbit coupling and localisation beyond the cell.", "structures found by": "Three supercells of different shapes each had 96 Ni and 96 Si sites. In each, 23 random Si atoms were replaced by Ge. Each cell was shaken and relaxed on the learned potential PET-MAD, and PBEsol then relaxed its atoms and its cell. The disorder is frozen in, and wasn't annealed. We didn't calculate whether the crystal would hold so much, or would hold it in this form, so a real film may instead have other defects, clusters or a second phase.", "our tests": "We compared about 680 of our results with about 3 defects for each 100 sites, in PBEsol, with the dilute limit by another method and program, which they needn't match exactly. In hosts with ample carriers, about 530 defects with no spin gave a median of 0.99 times that limit, with four fifths between 0.78 and 1.22 times, and all between 0.3 and 2.5. Another 70 weak scatterers, whose limit is under 5 µΩ·cm, gave 0.8 to 2.3 times, and 34 that were run with spin 0.2 to 1.9. In semimetals and other hosts with few carriers, 46 gave 0.1 to 3.3 times. That leaves out the cases that we call unresolved and ten whose guests lay in another place, and no larger amount was compared. The functionals share these errors, so their spread is no bound on them.", "lab check": "This method narrowly passed its lab check on crystals. r²SCAN (or PBEsol, for three with moments) was off by a factor of 1.32 on average, where our limit for passing is 1.35, against the measured residual resistivities of 21 crystals with 2 to 26% of vacancies or solutes. It gave 0.6 to 1.3 times the measured value, but 3.5 times for one nitride whose perfect crystal is unstable. It put in the right order all ten pairs that differ only in amount, and whose measured values differ by over 20%. None had interstitials or exchanged atoms, and none was of NiAl, TiN, Ru, Mo, Rh or Ir.", "doubts": ["The perfect crystal should give zero, but gives 0.92 µΩ·cm in r²SCAN, 0.95 µΩ·cm in PBEsol and 0.94 µΩ·cm in LDA, as the fit can take low transitions between a crystal's own bands for scattering. This value may be too high by about as much.", "Some of these results are doubtful; see the notes after them."], "the methods' range, as % of their mean": 6, "each element's rough share of the states at the Fermi level within the atoms' spheres, in r²SCAN, %": {"Ni": 79, "Si": 14, "Ge": 7}, "the first cell": {"vectors, Å": [[-0.001, 6.66, -11.274], [-10.389, -6.651, -5.633], [-10.389, 6.652, 5.631]], "atoms, Å": [["Si", -14.62, 0.81, -5.16], ["Si", -13.93, 2.49, -2.34], ["Si", -11.32, 2.48, -0.5], ["Si", -11.35, 9.14, -6.1], ["Si", -12.04, 7.48, -8.94], ["Si", -14.66, 4.18, -10.81], ["Si", -13.94, 5.85, -8.0], ["Si", -11.34, 5.83, -6.08], ["Si", -14.62, 4.18, -5.14], ["Si", -13.9, 5.82, -2.34], ["Si", -11.36, 5.83, -0.47], ["Si", -12.06, 4.17, -3.28], ["Si", -14.63, 4.15, 0.45], ["Si", -3.55, -0.85, -2.37], ["Si", -11.31, 12.48, -6.07], ["Si", -14.62, 7.51, -5.18], ["Si", -3.54, 2.49, -8.0], ["Si", -11.33, 9.15, -0.48], ["Si", -12.07, 7.51, -3.28], ["Si", -9.41, -2.51, -5.15], ["Si", -8.7, -0.85, -2.36], ["Si", -6.13, 5.81, -11.7], ["Si", -6.87, -2.48, -3.28], ["Si", -8.71, 2.5, -8.0], ["Si", -6.85, 0.83, -8.91], ["Si", -9.43, 0.85, -5.16], ["Si", -6.82, 0.81, -3.28], ["Si", -9.42, 0.82, 0.44], ["Si", -6.13, 9.14, -6.12], ["Si", -6.84, 7.49, -8.93], ["Si", -9.43, 4.18, -10.79], ["Si", -8.72, 5.84, -8.01], ["Si", -6.82, 4.17, -8.93], ["Si", -8.76, 5.83, -2.38], ["Si", -6.13, 5.82, -0.43], ["Si", -6.84, 4.19, -3.29], ["Si", -9.46, 4.17, 0.45], ["Si", -16.55, 5.84, -11.73], ["Si", -6.82, 4.16, 2.33], ["Si", -9.46, 7.5, -5.18], ["Si", -6.82, 7.48, -3.28], ["Si", -9.46, 7.48, 0.43], ["Si", -19.14, 2.48, -2.35], ["Si", -16.54, 2.53, -0.48], ["Si", -17.24, 0.85, -3.29], ["Si", -9.43, 10.8, -5.16], ["Si", -19.11, 5.84, -8.01], ["Si", -17.24, 4.17, -8.93], ["Si", -4.25, 0.83, -5.17], ["Si", -1.65, 0.82, -3.29], ["Si", -4.23, 0.81, 0.47], ["Si", -12.04, 0.82, -14.57], ["Si", -4.26, 4.17, -10.8], ["Si", -3.53, 5.81, -8.02], ["Si", -11.34, -0.83, -11.73], ["Si", -1.66, 4.17, -8.93], ["Si", -4.2, 4.16, -5.16], ["Si", -13.89, -0.82, -8.01], ["Si", -12.03, -2.49, -8.93], ["Si", -14.65, -2.49, -5.16], ["Si", -13.96, -0.82, -2.36], ["Si", -11.32, 5.83, -11.71], ["Si", -12.02, -2.48, -3.26], ["Si", -14.64, 0.83, -10.81], ["Si", -11.36, 2.51, -6.11], ["Si", -12.02, 0.84, -8.92], ["Si", -9.43, -5.83, -5.15], ["Si", -8.74, 2.52, -13.64], ["Si", -6.12, 2.51, -11.73], ["Si", -17.24, 7.5, -8.94], ["Si", -9.47, -2.5, -10.81], ["Si", -8.76, -0.83, -7.98], ["Si", -6.13, -0.84, -6.09], ["Ni", -15.57, 0.84, -1.78], ["Ni", -13.05, 2.54, -4.59], ["Ni", -10.46, 2.49, -3.9], ["Ni", -12.93, 0.82, -1.07], ["Ni", -15.56, 7.5, -7.41], ["Ni", -13.0, 2.49, 1.02], ["Ni", -10.43, 2.45, 1.69], ["Ni", -12.93, 7.46, -6.68], ["Ni", -15.53, 4.21, -7.42], ["Ni", -13.04, 5.84, -10.22], ["Ni", -10.39, 5.88, -9.53], ["Ni", -12.94, 4.22, -6.65], ["Ni", -15.5, 4.17, -1.72], ["Ni", -13.03, 5.84, -4.56], ["Ni", -10.48, 5.88, -3.86], ["Ni", -12.94, 4.15, -1.07], ["Ni", -5.18, 4.21, -13.01], ["Ni", -13.06, 5.86, 1.03], ["Ni", -10.43, 5.87, 1.7], ["Ni", -12.94, 10.87, -6.65], ["Ni", -5.13, 0.79, -7.41], ["Ni", -13.03, 9.16, -4.57], ["Ni", -10.47, 9.15, -3.92], ["Ni", -12.95, 7.5, -1.07], ["Ni", -10.32, 4.21, -13.04], ["Ni", -7.82, -0.81, -4.58], ["Ni", -5.24, -0.85, -3.89], ["Ni", -7.75, 4.15, -12.33], ["Ni", -10.33, 0.9, -7.4], ["Ni", -7.8, 2.54, -10.2], ["Ni", -5.23, 2.49, -9.52], ["Ni", -7.77, 0.79, -6.71], ["Ni", -10.33, 0.77, -1.72], ["Ni", -7.81, 2.45, -4.54], ["Ni", -5.25, 2.51, -3.89], ["Ni", -7.74, 0.74, -1.06], ["Ni", -10.38, 7.45, -7.38], ["Ni", -7.85, 2.51, 1.06], ["Ni", -5.25, 2.48, 1.74], ["Ni", -7.76, 7.48, -6.69], ["Ni", -10.33, 4.18, -7.38], ["Ni", -7.83, 5.82, -10.21], ["Ni", -5.23, 5.84, -9.52], ["Ni", -7.76, 4.17, -6.77], ["Ni", -10.39, 4.2, -1.75], ["Ni", -7.84, 5.88, -4.53], ["Ni", -5.2, 5.82, -3.87], ["Ni", -7.76, 4.26, -1.06], ["Ni", -10.37, 10.82, -7.32], ["Ni", -7.83, 5.82, 1.05], ["Ni", -15.64, -0.82, -3.88], ["Ni", -7.71, 10.81, -6.66], ["Ni", -10.39, 7.46, -1.75], ["Ni", -7.81, 9.13, -4.6], ["Ni", -15.66, 2.5, -9.56], ["Ni", -7.76, 7.4, -1.06], ["Ni", -10.35, 7.47, 3.87], ["Ni", -18.29, 2.46, -4.57], ["Ni", -15.57, 2.46, -3.87], ["Ni", -18.12, 0.88, -1.04], ["Ni", -10.38, 10.86, -1.75], ["Ni", -18.22, 5.83, -10.2], ["Ni", -15.66, 5.8, -9.5], ["Ni", -18.18, 4.2, -6.7], ["Ni", -5.16, 0.73, -1.76], ["Ni", -2.62, 2.48, -4.6], ["Ni", -10.44, -4.17, -9.53], ["Ni", -2.56, 0.73, -1.06], ["Ni", -5.15, 7.48, -7.41], ["Ni", -13.05, -4.15, -4.55], ["Ni", -10.42, -4.15, -3.85], ["Ni", -12.95, 0.75, -12.33], ["Ni", -5.1, 4.16, -7.45], ["Ni", -2.64, 5.82, -10.2], ["Ni", -10.42, -0.84, -15.15], ["Ni", -2.55, 4.16, -6.71], ["Ni", -5.16, 4.25, -1.76], ["Ni", -13.02, -0.82, -10.2], ["Ni", -10.46, -0.86, -9.5], ["Ni", -12.98, -2.46, -6.71], ["Ni", -15.58, 4.21, -13.01], ["Ni", -13.08, -0.89, -4.56], ["Ni", -10.37, -0.86, -3.87], ["Ni", -12.96, 4.27, -12.32], ["Ni", -15.54, 0.74, -7.39], ["Ni", -13.07, 2.46, -10.23], ["Ni", -10.4, 2.51, -9.49], ["Ni", -12.94, 0.83, -6.69], ["Ni", -10.34, 0.79, -13.08], ["Ni", -7.84, -4.16, -4.57], ["Ni", -15.69, 2.56, 1.74], ["Ni", -7.75, 0.9, -12.39], ["Ni", -10.3, -2.51, -7.44], ["Ni", -7.87, -0.84, -10.17], ["Ni", -15.57, 5.87, -3.86], ["Ni", -7.77, -2.49, -6.67], ["Ge", -12.03, 0.81, -3.31], ["Ge", -14.66, 0.85, 0.48], ["Ge", -13.95, 9.16, -7.98], ["Ge", -12.02, 4.18, -8.94], ["Ge", -12.0, 4.17, 2.32], ["Ge", -9.42, 0.83, -10.79], ["Ge", -6.14, 2.49, -6.15], ["Ge", -8.75, 2.5, -2.31], ["Ge", -6.16, 2.5, -0.52], ["Ge", -8.76, 9.16, -7.98], ["Ge", -6.14, 5.81, -6.11], ["Ge", -9.42, 4.17, -5.14], ["Ge", -8.73, 5.81, 3.3], ["Ge", -8.76, 9.13, -2.34], ["Ge", -16.55, 2.49, -6.12], ["Ge", -16.55, 5.84, -6.09], ["Ge", -3.56, 2.48, -2.33], ["Ge", -11.36, -4.15, -6.11], ["Ge", -13.94, 2.52, -13.58], ["Ge", -11.36, 2.51, -11.78], ["Ge", -11.32, -0.83, -6.11], ["Ge", -13.97, 2.5, -7.96], ["Ge", -17.21, 4.14, -3.29]]}, "notes_on_the_results": {"doubts": ["In r²SCAN, PBEsol and LDA a higher range of η moves the value by over 20%."]}, "run_times": ["relaxations with the learned potential PET-MAD, and not DFT, 4 runs (192 atoms): 35 to 1,451 s each on 4 vCPUs (AMD EPYC).", "PBEsol test for moments, in VASP, 4 runs (192 atoms): 892 to 1,567 s each on 32 vCPUs (AMD EPYC, Intel Xeon).", "PBEsol relaxation, in VASP, 4 runs (192 atoms): 1,038 to 1,660 s each on 32 vCPUs (AMD EPYC).", "r²SCAN single point with optical matrix elements, in VASP, 6 runs (192 atoms): 1,381 to 2,752 s each on 32 vCPUs (AMD EPYC, Intel Xeon).", "PBEsol single point with optical matrix elements, in VASP, 6 runs (192 atoms): 983 to 1,924 s each on 32 vCPUs (AMD EPYC, Intel Xeon).", "LDA single point with optical matrix elements, in VASP, 6 runs (192 atoms): 884 to 1,887 s each on 32 vCPUs (AMD EPYC, Intel Xeon)."]}